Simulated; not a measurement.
{"formula": "Ti3In", "space_group": "P6_3/mmc", "property": "electron–phonon coupling and superconductivity", "method": {"name": "Harmonic phonons and their coupling to the electrons by linear response in r²SCAN, without spin–orbit coupling, and then the isotropic Eliashberg equations, with an assumed μ* of 0.13, the conventional value (arXiv:cond-mat/9604124), which we take at the phonons' root mean square energy", "program": "dft", "known_error": "In our tests on 39 superconductors it gave 0.3 to 5.5 times the measured transition temperature, and typically 1.3 times, on 20 its λ was typically 1.5 times the value inferred from experiment, and a few metals that hardly superconduct, or don't, got transitions of up to 12 K."}, "notes": ["The mesh of phonons stands for a supercell 12 Å wide. The electrons' smearing of 0.4 eV, with which the phonons were calculated, can hide a weak charge-density wave. For the sums over the Fermi surface, the phonons and their coupling were interpolated onto a much denser mesh.", "A transition temperature of zero means that none was found down to 0.1 K.", "The remaining notes are on the crystal's structure and ground state.", "A real form can lie above another if it is made at high pressure or temperature. DFT can also misrank two forms, as r²SCAN puts rutile above anatase, and hcp Co above bcc."], "caution": "Some of these results are doubtful; see the notes after them.", "values": {"electron_phonon_coupling_lambda": 0.31, "lambda_by_the_element_that_moves": {"Ti": 0.23, "In": 0.09}, "three_lowest_branches_share_of_lambda_percent": 19, "most_strongly_coupled_share_of_the_zone_that_gives_half_of_lambda_percent": 33, "superconducting_temperature_K": 0.0, "superconducting_temperature_at_other_mu_star_K": {"0.10": 0.15, "0.16": 0}, "superconducting_temperature_anisotropic_K": 0.0, "sommerfeld_coefficient_with_phonon_enhancement_mJ_per_K2_per_mol_of_formula_units": 8.0, "states_of_both_spins_at_fermi_level_per_eV_per_atom": 0.64, "plasma_energy_eV": 2.2, "root_mean_square_fermi_speed_1e6_m_per_s": 0.23, "coupling_weighted_logarithmic_mean_phonon_energy_meV": 19, "coupling_weighted_root_mean_square_phonon_energy_meV": 22, "lambda_times_mean_square_phonon_energy_meV2": 150, "phonon_energy_below_which_half_of_lambda_lies_meV": 21, "highest_phonon_energy_meV": 34}, "structure": {"cell": {"a": 5.9, "c": 4.771}, "sites": [["Ti", "6h", 0.8345, 0.669, 0.25], ["In", "2c", "1/3", "2/3", 0.25]], "relaxed_in": "r²SCAN", "starting_structure": "a calculated one from the Materials Project"}, "ground_state": {"method": "r²SCAN", "program": "dft", "energy_above_hull_meV_per_atom": 20, "magnetic_order": "none"}, "notes_on_the_results": {"notes": ["The density of states is averaged over much less than 0.1 eV, and a mean over that range differs from it.", "With an eighth of the points on the mesh for the Fermi surface, λ comes out 1% lower. The full mesh's density of states is within 3% of the converged one. The phonons' own mesh wasn't refined. At q = (0, 0, 0.5) and q = (0.5, 0, 0.5) in the reciprocal axes of the cell that is given, where a distortion would double the primitive cell, the phonons are merely interpolated, so an instability there could be missed.", "The remaining notes are on the crystal's structure and ground state.", "The crystal lies 20 meV per atom above another structure of this formula, one from the Materials Project in space group I4/mmm."]}, "run_times": {"this_property": ["r²SCAN single point, 2 runs (8 atoms): 5 s (80 k-points) and 9 s (891 k-points) on 4 vCPUs.", "r²SCAN relaxation (8 atoms, 392 k-points, 2 steps): 23 s on 4 vCPUs (Intel Xeon).", "r²SCAN DFPT electron–phonon coupling with its ground state, Boltzmann resistivity and Eliashberg equations (8 atoms, 324 k-points, 12-point q-mesh, 6,144-point fine k- and q-mesh): 7.5 min on 60 vCPUs (Intel Xeon).", "Together these used 7.6 vCPU-hours."]}}